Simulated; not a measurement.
{"material": "amorphous Ta₀.₆Mg₀.₄O₁.₉ on GaN", "family": "amorphous insulators on GaN and silicon carbide", "design": {"channel": "GaN", "host": "Ta", "guest": "Mg", "share": 0.4, "nitrogen": 0}, "what": "one periodic stack of amorphous Ta₀.₆Mg₀.₄O₁.₉ and GaN(0001), with two interfaces", "formula": "Ga120Mg16Ta24H18N120O85", "method": "Quenched from the melt with the learned potential PET-MAD, and partly relaxed in r²SCAN with the channel's inner planes held. The barriers use this stack's line-up, HSE06 edges for the channel, and dielectric-dependent PBE0 edges for the vibrating glass. The channel is two mirrored halves, whose backs are capped with hydrogen and face each other across a gap.", "check_against_measurements": {"summary": "Barriers for holes were compared with 18 photoemission values from three groups, mostly of simple oxides on GaN. A change of insulator within one group's values was 0.63 eV off, against 1.03 eV for predicting no change, but among the metal oxides alone it was hardly better than predicting no change. Barriers for electrons failed the same check (1.6 eV off, no better than no change), and oxynitrides, the interface's own dipole and the other properties are unchecked.", "properties": {"barrier for holes": {"bar": "missed, with an error in a change of 0.63 eV, where 0.5 was allowed and predicting no change gives 1.03", "least_change_taken_as_resolved": "0.65 eV"}}, "failed": {"barrier for electrons": "an error in a change of 1.63 eV, against a bar of 0.50 and 1.60 for predicting no change"}}, "known_limit": "Against 12 measured cases on GaN and SiC, ten of this method's conduction edges were within about 0.8 eV, as often high as low. MgO's was about 3 eV too low, and that of an oxide of Al and Ti 1.5 eV too high. So a change in the barrier for electrons between insulators was no better than predicting none.", "caveats": ["By our own rule, a cell is partly crystallised if its cations' strongest Bragg peak is over half a perfect crystal's. Glassy ones have 0.15 to 0.4 of it, and some lie between.", "The hybrid's gaps of these glasses can miss those of real films by about 2 eV either way. Silica's is 9.9 eV against a measured 8.9 (Afanas'ev and Stesmans, 2000), and MgO's barriers on GaN are 2.3 eV for holes and 0.1 for electrons, against a measured 1.2 and 2.8 (Supardan and colleagues, 2019)."], "against_photoemission": "This very pair wasn't compared. In the check's Ta₂O₅ on GaN, the insulator's conduction edge over the channel's valence edge is 0.78 eV above one group's measured value, and the barrier for holes is 0.44 eV above one group's measured value. This design may miss by another amount.", "quench_ps": 13.8, "partly_crystallised": false, "strongest_bragg_peak_of_the_cations": 0.225, "barriers_ev": {"electrons": 1.731, "holes": 1.39}, "r2scan_gap_at_one_k_point_ev": 2.174, "largest_force_left_ev_angstrom": 0.153, "structure_from_learned_potential": {"lattice_angstrom": [[9.567, 5.524, 0.0], [-9.567, 5.524, 0.0], [0.0, 0.0, 48.955]], "sites_fractional": [["Ga", 0.9965, 0.4962, 0.5751], ["Ga", 0.1636, 0.8295, 0.5714], ["Ga", 0.0, 0.997, 0.5717], ["Ga", 0.169, 0.3329, 0.5742], ["Ga", 0.3309, 0.6677, 0.5712], ["Ga", 0.33, 0.1632, 0.5704], ["Ga", 0.5001, 0.5025, 0.5722], ["Ga", 0.6658, 0.8352, 0.5725], ["Ga", 0.4984, 0.0014, 0.5719], ["Ga", 0.6678, 0.336, 0.573], ["Ga", 0.8331, 0.6651, 0.5751], ["Ga", 0.8334, 0.1661, 0.5762], ["N", 0.1621, 0.6621, 0.5599], ["N", 0.3309, 0.9964, 0.5587], ["N", 0.1656, 0.1673, 0.5594], ["N", 0.3316, 0.4988, 0.5599], ["N", 0.499, 0.8357, 0.5592], ["N", 0.4992, 0.3338, 0.5603], ["N", 0.6678, 0.6687, 0.5602], ["N", 0.8335, 0.002, 0.5609], ["N", 0.6699, 0.169, 0.5607], ["N", 0.8322, 0.4987, 0.5598], ["N", 0.9969, 0.83, 0.5593], ["N", 0.0003, 0.3297, 0.5617], ["Ga", 0.1653, 0.6653, 0.5201], ["Ga", 0.333, 0.999, 0.5193], ["Ga", 0.1662, 0.1672, 0.5197], ["Ga", 0.3327, 0.4992, 0.52], ["Ga", 0.5001, 0.8338, 0.5197], ["Ga", 0.5008, 0.3339, 0.52], ["Ga", 0.6679, 0.6673, 0.5204], ["Ga", 0.8333, 0.001, 0.5205], ["Ga", 0.6682, 0.1676, 0.5205], ["Ga", 0.8336, 0.5003, 0.5205], ["Ga", 0.9988, 0.8322, 0.5199], ["Ga", 0.9998, 0.3328, 0.5212], ["N", 0.0, 0.5, 0.507], ["N", 0.1667, 0.8333, 0.507], ["N", 0.0, 0.0, 0.507], ["N", 0.1667, 0.3333, 0.507], ["N", 0.3333, 0.6667, 0.507], ["N", 0.3333, 0.1667, 0.507], ["N", 0.5, 0.5, 0.507], ["N", 0.6667, 0.8333, 0.507], ["N", 0.5, 0.0, 0.507], ["N", 0.6667, 0.3333, 0.507], ["N", 0.8333, 0.6667, 0.507], ["N", 0.8333, 0.1667, 0.507], ["Ga", 0.0, 0.5, 0.467], ["Ga", 0.1667, 0.8333, 0.467], ["Ga", 0.0, 0.0, 0.467], ["Ga", 0.1667, 0.3333, 0.467], ["Ga", 0.3333, 0.6667, 0.467], ["Ga", 0.3333, 0.1667, 0.467], ["Ga", 0.5, 0.5, 0.467], ["Ga", 0.6667, 0.8333, 0.467], ["Ga", 0.5, 0.0, 0.467], ["Ga", 0.6667, 0.3333, 0.467], ["Ga", 0.8333, 0.6667, 0.467], ["Ga", 0.8333, 0.1667, 0.467], ["N", 0.1667, 0.6667, 0.4539], ["N", 0.3333, 1.0, 0.4539], ["N", 0.1667, 0.1667, 0.4539], ["N", 0.3333, 0.5, 0.4539], ["N", 0.5, 0.8333, 0.4539], ["N", 0.5, 0.3333, 0.4539], ["N", 0.6667, 0.6667, 0.4539], ["N", 0.8333, 1.0, 0.4539], ["N", 0.6667, 0.1667, 0.4539], ["N", 0.8333, 0.5, 0.4539], ["N", 0.0, 0.8333, 0.4539], ["N", 1.0, 0.3333, 0.4539], ["Ga", 0.1667, 0.6667, 0.414], ["Ga", 0.3333, 1.0, 0.414], ["Ga", 0.1667, 0.1667, 0.414], ["Ga", 0.3333, 0.5, 0.414], ["Ga", 0.5, 0.8333, 0.414], ["Ga", 0.5, 0.3333, 0.414], ["Ga", 0.6667, 0.6667, 0.414], ["Ga", 0.8333, 1.0, 0.414], ["Ga", 0.6667, 0.1667, 0.414], ["Ga", 0.8333, 0.5, 0.414], ["Ga", 0.0, 0.8333, 0.414], ["Ga", 1.0, 0.3333, 0.414], ["N", 0.0, 0.5, 0.4009], ["N", 0.1667, 0.8333, 0.4009], ["N", 0.0, 0.0, 0.4009], ["N", 0.1667, 0.3333, 0.4009], ["N", 0.3333, 0.6667, 0.4009], ["N", 0.3333, 0.1667, 0.4009], ["N", 0.5, 0.5, 0.4009], ["N", 0.6667, 0.8333, 0.4009], ["N", 0.5, 0.0, 0.4009], ["N", 0.6667, 0.3333, 0.4009], ["N", 0.8333, 0.6667, 0.4009], ["N", 0.8333, 0.1667, 0.4009], ["Ga", 0.0, 0.5, 0.3609], ["Ga", 0.1667, 0.8333, 0.3609], ["Ga", 0.0, 0.0, 0.3609], ["Ga", 0.1667, 0.3333, 0.3609], ["Ga", 0.3333, 0.6667, 0.3609], ["Ga", 0.3333, 0.1667, 0.3609], ["Ga", 0.5, 0.5, 0.3609], ["Ga", 0.6667, 0.8333, 0.3609], ["Ga", 0.5, 0.0, 0.3609], ["Ga", 0.6667, 0.3333, 0.3609], ["Ga", 0.8333, 0.6667, 0.3609], ["Ga", 0.8333, 0.1667, 0.3609], ["N", 0.1667, 0.6667, 0.3478], ["N", 0.3333, 1.0, 0.3478], ["N", 0.1667, 0.1667, 0.3478], ["N", 0.3333, 0.5, 0.3478], ["N", 0.5, 0.8333, 0.3478], ["N", 0.5, 0.3333, 0.3478], ["N", 0.6667, 0.6667, 0.3478], ["N", 0.8333, 1.0, 0.3478], ["N", 0.6667, 0.1667, 0.3478], ["N", 0.8333, 0.5, 0.3478], ["N", 0.0, 0.8333, 0.3478], ["N", 1.0, 0.3333, 0.3478], ["H", 0.3333, 1.0, 0.327], ["H", 0.1667, 0.1667, 0.327], ["H", 0.3333, 0.5, 0.327], ["H", 0.5, 0.8333, 0.327], ["H", 0.6667, 0.6667, 0.327], ["H", 0.6667, 0.1667, 0.327], ["H", 0.8333, 0.5, 0.327], ["H", 0.0, 0.8333, 0.327], ["H", 1.0, 0.3333, 0.327], ["Ga", 0.9966, 0.4993, 0.0002], ["Ga", 0.165, 0.8341, 0.0002], ["Ga", 0.9963, 0.9973, 0.9999], ["Ga", 0.1614, 0.3293, 0.0012], ["Ga", 0.3343, 0.6629, 0.9978], ["Ga", 0.3346, 0.1681, 0.0001], ["Ga", 0.4967, 0.4985, 0.999], ["Ga", 0.6659, 0.8352, 0.0016], ["Ga", 0.4956, 0.9994, 0.0013], ["Ga", 0.6651, 0.3369, 0.9999], ["Ga", 0.833, 0.6679, 0.0027], ["Ga", 0.8335, 0.1708, 0.0015], ["N", 0.1675, 0.6659, 0.0113], ["N", 0.3311, 0.0003, 0.0133], ["N", 0.1652, 0.1637, 0.0126], ["N", 0.3296, 0.4964, 0.0128], ["N", 0.4955, 0.831, 0.0131], ["N", 0.4996, 0.3352, 0.0136], ["N", 0.6631, 0.6666, 0.0128], ["N", 0.8336, 0.0034, 0.0136], ["N", 0.6642, 0.1689, 0.013], ["N", 0.8322, 0.4994, 0.014], ["N", 0.9998, 0.834, 0.0144], ["N", 0.9975, 0.3354, 0.0142], ["Ga", 0.1673, 0.6665, 0.0522], ["Ga", 0.333, 0.0003, 0.0531], ["Ga", 0.1667, 0.166, 0.0528], ["Ga", 0.3332, 0.4999, 0.0527], ["Ga", 0.4987, 0.8325, 0.0529], ["Ga", 0.5002, 0.3339, 0.053], ["Ga", 0.6656, 0.6661, 0.053], ["Ga", 0.834, 0.0007, 0.0533], ["Ga", 0.6664, 0.1675, 0.053], ["Ga", 0.8332, 0.4992, 0.0534], ["Ga", 0.0006, 0.8339, 0.0535], ["Ga", 0.9997, 0.3338, 0.0536], ["N", 0.0, 0.5, 0.0661], ["N", 0.1667, 0.8333, 0.0661], ["N", 0.0, 0.0, 0.0661], ["N", 0.1667, 0.3333, 0.0661], ["N", 0.3333, 0.6667, 0.0661], ["N", 0.3333, 0.1667, 0.0661], ["N", 0.5, 0.5, 0.0661], ["N", 0.6667, 0.8333, 0.0661], ["N", 0.5, 0.0, 0.0661], ["N", 0.6667, 0.3333, 0.0661], ["N", 0.8333, 0.6667, 0.0661], ["N", 0.8333, 0.1667, 0.0661], ["Ga", 0.0, 0.5, 0.1061], ["Ga", 0.1667, 0.8333, 0.1061], ["Ga", 0.0, 0.0, 0.1061], ["Ga", 0.1667, 0.3333, 0.1061], ["Ga", 0.3333, 0.6667, 0.1061], ["Ga", 0.3333, 0.1667, 0.1061], ["Ga", 0.5, 0.5, 0.1061], ["Ga", 0.6667, 0.8333, 0.1061], ["Ga", 0.5, 0.0, 0.1061], ["Ga", 0.6667, 0.3333, 0.1061], ["Ga", 0.8333, 0.6667, 0.1061], ["Ga", 0.8333, 0.1667, 0.1061], ["N", 0.1667, 0.6667, 0.1192], ["N", 0.3333, 1.0, 0.1192], ["N", 0.1667, 0.1667, 0.1192], ["N", 0.3333, 0.5, 0.1192], ["N", 0.5, 0.8333, 0.1192], ["N", 0.5, 0.3333, 0.1192], ["N", 0.6667, 0.6667, 0.1192], ["N", 0.8333, 1.0, 0.1192], ["N", 0.6667, 0.1667, 0.1192], ["N", 0.8333, 0.5, 0.1192], ["N", 0.0, 0.8333, 0.1192], ["N", 1.0, 0.3333, 0.1192], ["Ga", 0.1667, 0.6667, 0.1592], ["Ga", 0.3333, 1.0, 0.1592], ["Ga", 0.1667, 0.1667, 0.1592], ["Ga", 0.3333, 0.5, 0.1592], ["Ga", 0.5, 0.8333, 0.1592], ["Ga", 0.5, 0.3333, 0.1592], ["Ga", 0.6667, 0.6667, 0.1592], ["Ga", 0.8333, 1.0, 0.1592], ["Ga", 0.6667, 0.1667, 0.1592], ["Ga", 0.8333, 0.5, 0.1592], ["Ga", 0.0, 0.8333, 0.1592], ["Ga", 1.0, 0.3333, 0.1592], ["N", 0.0, 0.5, 0.1722], ["N", 0.1667, 0.8333, 0.1722], ["N", 0.0, 0.0, 0.1722], ["N", 0.1667, 0.3333, 0.1722], ["N", 0.3333, 0.6667, 0.1722], ["N", 0.3333, 0.1667, 0.1722], ["N", 0.5, 0.5, 0.1722], ["N", 0.6667, 0.8333, 0.1722], ["N", 0.5, 0.0, 0.1722], ["N", 0.6667, 0.3333, 0.1722], ["N", 0.8333, 0.6667, 0.1722], ["N", 0.8333, 0.1667, 0.1722], ["Ga", 0.0, 0.5, 0.2122], ["Ga", 0.1667, 0.8333, 0.2122], ["Ga", 0.0, 0.0, 0.2122], ["Ga", 0.1667, 0.3333, 0.2122], ["Ga", 0.3333, 0.6667, 0.2122], ["Ga", 0.3333, 0.1667, 0.2122], ["Ga", 0.5, 0.5, 0.2122], ["Ga", 0.6667, 0.8333, 0.2122], ["Ga", 0.5, 0.0, 0.2122], ["Ga", 0.6667, 0.3333, 0.2122], ["Ga", 0.8333, 0.6667, 0.2122], ["Ga", 0.8333, 0.1667, 0.2122], ["N", 0.1667, 0.6667, 0.2253], ["N", 0.3333, 1.0, 0.2253], ["N", 0.1667, 0.1667, 0.2253], ["N", 0.3333, 0.5, 0.2253], ["N", 0.5, 0.8333, 0.2253], ["N", 0.5, 0.3333, 0.2253], ["N", 0.6667, 0.6667, 0.2253], ["N", 0.8333, 1.0, 0.2253], ["N", 0.6667, 0.1667, 0.2253], ["N", 0.8333, 0.5, 0.2253], ["N", 0.0, 0.8333, 0.2253], ["N", 1.0, 0.3333, 0.2253], ["H", 0.3333, 1.0, 0.2461], ["H", 0.1667, 0.1667, 0.2461], ["H", 0.3333, 0.5, 0.2461], ["H", 0.5, 0.8333, 0.2461], ["H", 0.6667, 0.6667, 0.2461], ["H", 0.6667, 0.1667, 0.2461], ["H", 0.8333, 0.5, 0.2461], ["H", 0.0, 0.8333, 0.2461], ["H", 1.0, 0.3333, 0.2461], ["O", 0.9774, 0.482, 0.6116], ["O", 0.3618, 0.541, 0.6553], ["O", 0.2975, 0.8149, 0.8087], ["O", 0.0829, 0.9109, 0.7149], ["O", 0.2528, 0.3027, 0.8625], ["Mg", 0.9667, 0.112, 0.6331], ["O", 0.4514, 0.3216, 0.6486], ["O", 0.5992, 0.1407, 0.6574], ["O", 0.482, 0.4814, 0.9616], ["O", 0.1476, 0.0095, 0.916], ["O", 0.0193, 0.0013, 0.6091], ["Mg", 0.0009, 0.9973, 0.7432], ["O", 0.8266, 0.1583, 0.6158], ["O", 0.3948, 0.9249, 0.7573], ["Mg", 0.4433, 0.0443, 0.6852], ["O", 0.9223, 0.5453, 0.7199], ["Ta", 0.4851, 0.1706, 0.6315], ["Mg", 0.9302, 0.7245, 0.7269], ["Ta", 0.4908, 0.3269, 0.9386], ["O", 0.5415, 0.3343, 0.8618], ["Mg", 0.8232, 0.3314, 0.6312], ["O", 0.5551, 0.5237, 0.7361], ["O", 0.8599, 0.1295, 0.8448], ["O", 0.3929, 0.6649, 0.8979], ["O", 0.009, 0.114, 0.7114], ["O", 0.4972, 0.1968, 0.9119], ["O", 0.0288, 0.8491, 0.6566], ["O", 0.9166, 0.2019, 0.9101], ["Ta", 0.0739, 0.5507, 0.7489], ["Ta", 0.5854, 0.7562, 0.8875], ["O", 0.6442, 0.8424, 0.61], ["O", 0.523, 0.7117, 0.7648], ["Ta", 0.1874, 0.1708, 0.7877], ["Ta", 0.0902, 0.31, 0.7096], ["O", 0.0177, 0.0979, 0.8728], ["O", 0.8545, 0.6664, 0.9657], ["Ta", 0.0128, 0.3441, 0.9386], ["O", 0.9837, 0.4733, 0.78], ["O", 0.1177, 0.2816, 0.8111], ["Mg", 0.3683, 0.2649, 0.737], ["O", 0.5692, 0.8913, 0.8029], ["O", 0.8325, 0.6459, 0.6115], ["O", 0.6781, 0.4781, 0.9166], ["Ta", 0.3979, 0.798, 0.7812], ["Ta", 0.2556, 0.9344, 0.731], ["O", 0.3709, 0.1936, 0.9632], ["O", 0.6454, 0.6587, 0.6533], ["O", 0.1162, 0.7466, 0.7483], ["O", 0.0033, 0.3401, 0.7415], ["O", 0.3502, 0.674, 0.6085], ["Ta", 0.511, 0.1708, 0.8735], ["Ta", 0.9631, 0.4989, 0.6846], ["Mg", 0.2056, 0.1273, 0.8842], ["Mg", 0.2878, 0.6827, 0.6825], ["O", 0.5923, 0.7968, 0.7102], ["Ta", 0.8813, 0.3855, 0.8774], ["O", 0.6019, 0.6371, 0.8654], ["O", 0.9678, 0.474, 0.9618], ["O", 0.3813, 0.3805, 0.9173], ["Mg", 0.6403, 0.0003, 0.6324], ["O", 0.6447, 0.979, 0.9101], ["O", 0.2632, 0.3608, 0.7261], ["Mg", 0.6746, 0.5141, 0.6337], ["O", 0.9516, 0.7003, 0.9191], ["O", 0.1642, 0.3323, 0.6731], ["Mg", 0.9495, 0.2667, 0.7805], ["O", 0.5879, 0.6764, 0.9227], ["O", 0.0448, 0.4059, 0.8607], ["O", 0.3472, 0.3344, 0.7753], ["Mg", 0.3094, 0.9781, 0.8287], ["Ta", 0.3921, 0.5585, 0.9307], ["Ta", 0.664, 0.0109, 0.9474], ["O", 0.7163, 0.2102, 0.8752], ["O", 0.1648, 0.8528, 0.9629], ["Ta", 0.6706, 0.0468, 0.8254], ["O", 0.8383, 0.5092, 0.8645], ["Ta", 0.4924, 0.6755, 0.6286], ["O", 0.934, 0.3196, 0.6834], ["O", 0.1499, 0.1311, 0.6524], ["O", 0.3228, 0.1356, 0.6079], ["Ta", 0.088, 0.2656, 0.8489], ["O", 0.6448, 0.9221, 0.861], ["O", 0.5077, 0.0341, 0.6092], ["O", 0.1484, 0.8257, 0.6092], ["O", 0.5049, 0.524, 0.6103], ["O", 0.8428, 0.975, 0.6632], ["O", 0.8358, 0.8002, 0.7521], ["O", 0.1852, 0.3214, 0.6128], ["O", 0.6498, 0.3287, 0.6124], ["Ta", 0.8363, 0.5347, 0.9392], ["O", 0.6688, 0.3735, 0.9621], ["Ta", 0.8237, 0.0475, 0.883], ["O", 0.1025, 0.3003, 0.9654], ["Mg", 0.6709, 0.5182, 0.876], ["O", 0.819, 0.1761, 0.9622], ["O", 0.7678, 0.1711, 0.7989], ["Ta", 0.6497, 0.7138, 0.7386], ["O", 0.2112, 0.069, 0.8144], ["O", 0.2627, 0.6107, 0.7646], ["O", 0.2121, 0.0687, 0.7566], ["O", 0.0074, 0.1163, 0.7728], ["O", 0.9082, 0.4323, 0.9147], ["Mg", 0.3687, 0.5035, 0.7563], ["Ta", 0.2843, 0.3423, 0.6453], ["O", 0.8268, 0.48, 0.6585], ["Ta", 0.1516, 0.9699, 0.6316], ["O", 0.3265, 0.0273, 0.6532], ["Mg", 0.9955, 0.6501, 0.6307], ["O", 0.3179, 0.861, 0.7026], ["O", 0.5115, 0.0058, 0.9633], ["O", 0.3904, 0.1203, 0.7168], ["O", 0.5246, 0.0796, 0.8366], ["O", 0.9764, 0.965, 0.963], ["O", 0.1101, 0.6342, 0.6633], ["O", 0.7915, 0.7477, 0.7016], ["O", 0.6743, 0.8706, 0.9645], ["O", 0.3196, 0.0515, 0.8668], ["Mg", 0.0258, 0.9893, 0.6834], ["O", 0.1527, 0.5352, 0.709], ["Ta", 0.6989, 0.8069, 0.6773], ["Ta", 0.0438, 0.8756, 0.9401], ["O", 0.5358, 0.8229, 0.6581], ["O", 0.3574, 0.6422, 0.961], ["O", 0.1776, 0.4567, 0.9217], ["O", 0.8011, 0.8805, 0.895]]}, "structure_after_r2scan": {"lattice_angstrom": [[9.567, 5.524, 0.0], [-9.567, 5.524, 0.0], [0.0, 0.0, 48.955]], "sites_fractional": [["Ga", 0.9967, 0.4963, 0.575], ["Ga", 0.1638, 0.83, 0.5718], ["Ga", 0.0, 0.997, 0.5721], ["Ga", 0.1692, 0.3329, 0.5742], ["Ga", 0.3315, 0.6677, 0.5715], ["Ga", 0.3296, 0.163, 0.5706], ["Ga", 0.5009, 0.5035, 0.5721], ["Ga", 0.6657, 0.8348, 0.5726], ["Ga", 0.4983, 0.0014, 0.572], ["Ga", 0.667, 0.3358, 0.5729], ["Ga", 0.8333, 0.6648, 0.5751], ["Ga", 0.8333, 0.1661, 0.5761], ["N", 0.1628, 0.6628, 0.5601], ["N", 0.3309, 0.9966, 0.5588], ["N", 0.1654, 0.167, 0.5595], ["N", 0.3318, 0.499, 0.5599], ["N", 0.4991, 0.8357, 0.5592], ["N", 0.4986, 0.3338, 0.5603], ["N", 0.6687, 0.6693, 0.56], ["N", 0.8338, 0.002, 0.561], ["N", 0.6698, 0.169, 0.5607], ["N", 0.832, 0.4983, 0.5598], ["N", 0.9976, 0.8305, 0.5595], ["N", 0.0006, 0.3298, 0.5617], ["Ga", 0.1654, 0.6656, 0.5202], ["Ga", 0.3329, 0.9989, 0.5195], ["Ga", 0.1661, 0.1672, 0.5199], ["Ga", 0.3327, 0.4993, 0.5201], ["Ga", 0.5001, 0.8338, 0.5198], ["Ga", 0.5006, 0.3339, 0.5201], ["Ga", 0.6681, 0.6675, 0.5203], ["Ga", 0.8334, 0.001, 0.5206], ["Ga", 0.6682, 0.1676, 0.5206], ["Ga", 0.8336, 0.5003, 0.5205], ["Ga", 0.9989, 0.8323, 0.5201], ["Ga", 0.9998, 0.3328, 0.5212], ["N", 0.0, 0.5, 0.507], ["N", 0.1667, 0.8333, 0.507], ["N", 0.0, 0.0, 0.507], ["N", 0.1667, 0.3333, 0.507], ["N", 0.3333, 0.6667, 0.507], ["N", 0.3333, 0.1667, 0.507], ["N", 0.5, 0.5, 0.507], ["N", 0.6667, 0.8333, 0.507], ["N", 0.5, 0.0, 0.507], ["N", 0.6667, 0.3333, 0.507], ["N", 0.8333, 0.6667, 0.507], ["N", 0.8333, 0.1667, 0.507], ["Ga", 0.0, 0.5, 0.467], ["Ga", 0.1667, 0.8333, 0.467], ["Ga", 0.0, 0.0, 0.467], ["Ga", 0.1667, 0.3333, 0.467], ["Ga", 0.3333, 0.6667, 0.467], ["Ga", 0.3333, 0.1667, 0.467], ["Ga", 0.5, 0.5, 0.467], ["Ga", 0.6667, 0.8333, 0.467], ["Ga", 0.5, 0.0, 0.467], ["Ga", 0.6667, 0.3333, 0.467], ["Ga", 0.8333, 0.6667, 0.467], ["Ga", 0.8333, 0.1667, 0.467], ["N", 0.1667, 0.6667, 0.4539], ["N", 0.3333, 1.0, 0.4539], ["N", 0.1667, 0.1667, 0.4539], ["N", 0.3333, 0.5, 0.4539], ["N", 0.5, 0.8333, 0.4539], ["N", 0.5, 0.3333, 0.4539], ["N", 0.6667, 0.6667, 0.4539], ["N", 0.8333, 1.0, 0.4539], ["N", 0.6667, 0.1667, 0.4539], ["N", 0.8333, 0.5, 0.4539], ["N", 0.0, 0.8333, 0.4539], ["N", 1.0, 0.3333, 0.4539], ["Ga", 0.1667, 0.6667, 0.414], ["Ga", 0.3333, 1.0, 0.414], ["Ga", 0.1667, 0.1667, 0.414], ["Ga", 0.3333, 0.5, 0.414], ["Ga", 0.5, 0.8333, 0.414], ["Ga", 0.5, 0.3333, 0.414], ["Ga", 0.6667, 0.6667, 0.414], ["Ga", 0.8333, 1.0, 0.414], ["Ga", 0.6667, 0.1667, 0.414], ["Ga", 0.8333, 0.5, 0.414], ["Ga", 0.0, 0.8333, 0.414], ["Ga", 1.0, 0.3333, 0.414], ["N", 0.0, 0.5, 0.4009], ["N", 0.1667, 0.8333, 0.4009], ["N", 0.0, 0.0, 0.4009], ["N", 0.1667, 0.3333, 0.4009], ["N", 0.3333, 0.6667, 0.4009], ["N", 0.3333, 0.1667, 0.4009], ["N", 0.5, 0.5, 0.4009], ["N", 0.6667, 0.8333, 0.4009], ["N", 0.5, 0.0, 0.4009], ["N", 0.6667, 0.3333, 0.4009], ["N", 0.8333, 0.6667, 0.4009], ["N", 0.8333, 0.1667, 0.4009], ["Ga", 0.0, 0.5, 0.3609], ["Ga", 0.1667, 0.8333, 0.3609], ["Ga", 0.0, 0.0, 0.3609], ["Ga", 0.1667, 0.3333, 0.3609], ["Ga", 0.3333, 0.6667, 0.3609], ["Ga", 0.3333, 0.1667, 0.3609], ["Ga", 0.5, 0.5, 0.3609], ["Ga", 0.6667, 0.8333, 0.3609], ["Ga", 0.5, 0.0, 0.3609], ["Ga", 0.6667, 0.3333, 0.3609], ["Ga", 0.8333, 0.6667, 0.3609], ["Ga", 0.8333, 0.1667, 0.3609], ["N", 0.1667, 0.6667, 0.3478], ["N", 0.3333, 1.0, 0.3478], ["N", 0.1667, 0.1667, 0.3478], ["N", 0.3333, 0.5, 0.3478], ["N", 0.5, 0.8333, 0.3478], ["N", 0.5, 0.3333, 0.3478], ["N", 0.6667, 0.6667, 0.3478], ["N", 0.8333, 1.0, 0.3478], ["N", 0.6667, 0.1667, 0.3478], ["N", 0.8333, 0.5, 0.3478], ["N", 0.0, 0.8333, 0.3478], ["N", 1.0, 0.3333, 0.3478], ["H", 0.3333, 1.0, 0.327], ["H", 0.1667, 0.1667, 0.327], ["H", 0.3333, 0.5, 0.327], ["H", 0.5, 0.8333, 0.327], ["H", 0.6667, 0.6667, 0.327], ["H", 0.6667, 0.1667, 0.327], ["H", 0.8333, 0.5, 0.327], ["H", 0.0, 0.8333, 0.327], ["H", 1.0, 0.3333, 0.327], ["Ga", 0.9993, 0.4997, 0.9999], ["Ga", 0.168, 0.8352, 0.0001], ["Ga", 0.9989, 0.9979, 0.9996], ["Ga", 0.1636, 0.3296, 0.0013], ["Ga", 0.3362, 0.6625, 0.9974], ["Ga", 0.3379, 0.1686, 0.9999], ["Ga", 0.4987, 0.4987, 0.9986], ["Ga", 0.6689, 0.8364, 0.001], ["Ga", 0.499, 0.0002, 0.0005], ["Ga", 0.6682, 0.338, 1.0], ["Ga", 0.8362, 0.669, 0.0021], ["Ga", 0.8356, 0.1715, 0.0019], ["N", 0.17, 0.6665, 0.0111], ["N", 0.3348, 0.0011, 0.0131], ["N", 0.1682, 0.1641, 0.0125], ["N", 0.3323, 0.497, 0.0127], ["N", 0.4979, 0.8312, 0.0126], ["N", 0.5024, 0.3365, 0.0135], ["N", 0.6659, 0.6674, 0.0123], ["N", 0.8362, 0.0039, 0.0136], ["N", 0.666, 0.1695, 0.0131], ["N", 0.8353, 0.5007, 0.0138], ["N", 0.0026, 0.8348, 0.0142], ["N", 0.0001, 0.3363, 0.0143], ["Ga", 0.1676, 0.6666, 0.0521], ["Ga", 0.3336, 0.0004, 0.0529], ["Ga", 0.167, 0.1659, 0.0527], ["Ga", 0.3336, 0.5, 0.0526], ["Ga", 0.499, 0.8326, 0.0526], ["Ga", 0.5004, 0.3341, 0.0529], ["Ga", 0.6659, 0.6662, 0.0528], ["Ga", 0.8343, 0.0006, 0.0532], ["Ga", 0.6663, 0.1674, 0.053], ["Ga", 0.8336, 0.4996, 0.0533], ["Ga", 0.0008, 0.834, 0.0534], ["Ga", 0.0, 0.3341, 0.0536], ["N", 0.0, 0.5, 0.0661], ["N", 0.1667, 0.8333, 0.0661], ["N", 0.0, 0.0, 0.0661], ["N", 0.1667, 0.3333, 0.0661], ["N", 0.3333, 0.6667, 0.0661], ["N", 0.3333, 0.1667, 0.0661], ["N", 0.5, 0.5, 0.0661], ["N", 0.6667, 0.8333, 0.0661], ["N", 0.5, 0.0, 0.0661], ["N", 0.6667, 0.3333, 0.0661], ["N", 0.8333, 0.6667, 0.0661], ["N", 0.8333, 0.1667, 0.0661], ["Ga", 0.0, 0.5, 0.1061], ["Ga", 0.1667, 0.8333, 0.1061], ["Ga", 0.0, 0.0, 0.1061], ["Ga", 0.1667, 0.3333, 0.1061], ["Ga", 0.3333, 0.6667, 0.1061], ["Ga", 0.3333, 0.1667, 0.1061], ["Ga", 0.5, 0.5, 0.1061], ["Ga", 0.6667, 0.8333, 0.1061], ["Ga", 0.5, 0.0, 0.1061], ["Ga", 0.6667, 0.3333, 0.1061], ["Ga", 0.8333, 0.6667, 0.1061], ["Ga", 0.8333, 0.1667, 0.1061], ["N", 0.1667, 0.6667, 0.1192], ["N", 0.3333, 1.0, 0.1192], ["N", 0.1667, 0.1667, 0.1192], ["N", 0.3333, 0.5, 0.1192], ["N", 0.5, 0.8333, 0.1192], ["N", 0.5, 0.3333, 0.1192], ["N", 0.6667, 0.6667, 0.1192], ["N", 0.8333, 1.0, 0.1192], ["N", 0.6667, 0.1667, 0.1192], ["N", 0.8333, 0.5, 0.1192], ["N", 0.0, 0.8333, 0.1192], ["N", 1.0, 0.3333, 0.1192], ["Ga", 0.1667, 0.6667, 0.1592], ["Ga", 0.3333, 1.0, 0.1592], ["Ga", 0.1667, 0.1667, 0.1592], ["Ga", 0.3333, 0.5, 0.1592], ["Ga", 0.5, 0.8333, 0.1592], ["Ga", 0.5, 0.3333, 0.1592], ["Ga", 0.6667, 0.6667, 0.1592], ["Ga", 0.8333, 1.0, 0.1592], ["Ga", 0.6667, 0.1667, 0.1592], ["Ga", 0.8333, 0.5, 0.1592], ["Ga", 0.0, 0.8333, 0.1592], ["Ga", 1.0, 0.3333, 0.1592], ["N", 0.0, 0.5, 0.1722], ["N", 0.1667, 0.8333, 0.1722], ["N", 0.0, 0.0, 0.1722], ["N", 0.1667, 0.3333, 0.1722], ["N", 0.3333, 0.6667, 0.1722], ["N", 0.3333, 0.1667, 0.1722], ["N", 0.5, 0.5, 0.1722], ["N", 0.6667, 0.8333, 0.1722], ["N", 0.5, 0.0, 0.1722], ["N", 0.6667, 0.3333, 0.1722], ["N", 0.8333, 0.6667, 0.1722], ["N", 0.8333, 0.1667, 0.1722], ["Ga", 0.0, 0.5, 0.2122], ["Ga", 0.1667, 0.8333, 0.2122], ["Ga", 0.0, 0.0, 0.2122], ["Ga", 0.1667, 0.3333, 0.2122], ["Ga", 0.3333, 0.6667, 0.2122], ["Ga", 0.3333, 0.1667, 0.2122], ["Ga", 0.5, 0.5, 0.2122], ["Ga", 0.6667, 0.8333, 0.2122], ["Ga", 0.5, 0.0, 0.2122], ["Ga", 0.6667, 0.3333, 0.2122], ["Ga", 0.8333, 0.6667, 0.2122], ["Ga", 0.8333, 0.1667, 0.2122], ["N", 0.1667, 0.6667, 0.2253], ["N", 0.3333, 1.0, 0.2253], ["N", 0.1667, 0.1667, 0.2253], ["N", 0.3333, 0.5, 0.2253], ["N", 0.5, 0.8333, 0.2253], ["N", 0.5, 0.3333, 0.2253], ["N", 0.6667, 0.6667, 0.2253], ["N", 0.8333, 1.0, 0.2253], ["N", 0.6667, 0.1667, 0.2253], ["N", 0.8333, 0.5, 0.2253], ["N", 0.0, 0.8333, 0.2253], ["N", 1.0, 0.3333, 0.2253], ["H", 0.3333, 1.0, 0.2461], ["H", 0.1667, 0.1667, 0.2461], ["H", 0.3333, 0.5, 0.2461], ["H", 0.5, 0.8333, 0.2461], ["H", 0.6667, 0.6667, 0.2461], ["H", 0.6667, 0.1667, 0.2461], ["H", 0.8333, 0.5, 0.2461], ["H", 0.0, 0.8333, 0.2461], ["H", 1.0, 0.3333, 0.2461], ["O", 0.9772, 0.4824, 0.6114], ["O", 0.3669, 0.5371, 0.6552], ["O", 0.3043, 0.8258, 0.81], ["O", 0.0825, 0.9189, 0.7156], ["O", 0.2637, 0.3177, 0.8621], ["Mg", 0.9661, 0.1133, 0.6337], ["O", 0.4492, 0.321, 0.6486], ["O", 0.5966, 0.1434, 0.6578], ["O", 0.4841, 0.4792, 0.9611], ["O", 0.1564, 0.0143, 0.9168], ["O", 0.0184, 0.0026, 0.6095], ["Mg", 0.9987, 0.0015, 0.7445], ["O", 0.8261, 0.1593, 0.6159], ["O", 0.396, 0.932, 0.7582], ["Mg", 0.4431, 0.0582, 0.6867], ["O", 0.9161, 0.5468, 0.7212], ["Ta", 0.4833, 0.1703, 0.6315], ["Mg", 0.9332, 0.7312, 0.7276], ["Ta", 0.4999, 0.3263, 0.9388], ["O", 0.5538, 0.3412, 0.8621], ["Mg", 0.821, 0.3334, 0.6307], ["O", 0.5569, 0.5224, 0.7365], ["O", 0.8711, 0.1167, 0.8448], ["O", 0.3903, 0.6603, 0.8978], ["O", 0.0143, 0.1235, 0.7127], ["O", 0.5152, 0.2009, 0.9125], ["O", 0.0269, 0.8509, 0.6574], ["O", 0.9072, 0.1833, 0.9136], ["Ta", 0.0729, 0.5574, 0.7502], ["Ta", 0.5829, 0.757, 0.8878], ["O", 0.6438, 0.8432, 0.6098], ["O", 0.5228, 0.7155, 0.7647], ["Ta", 0.1906, 0.1759, 0.788], ["Ta", 0.094, 0.3184, 0.7103], ["O", 0.0334, 0.1126, 0.8759], ["O", 0.8638, 0.6693, 0.9652], ["Ta", 0.0128, 0.3391, 0.9389], ["O", 0.98, 0.4817, 0.7811], ["O", 0.1246, 0.2944, 0.8109], ["Mg", 0.4047, 0.3092, 0.7351], ["O", 0.5794, 0.9067, 0.8023], ["O", 0.8334, 0.6447, 0.6114], ["O", 0.6852, 0.4831, 0.9166], ["Ta", 0.4019, 0.8078, 0.7821], ["Ta", 0.2547, 0.9471, 0.733], ["O", 0.3802, 0.1925, 0.9632], ["O", 0.6501, 0.6628, 0.6533], ["O", 0.1157, 0.7534, 0.7482], ["O", 0.0169, 0.3505, 0.7439], ["O", 0.3513, 0.6729, 0.6087], ["Ta", 0.5192, 0.1757, 0.8735], ["Ta", 0.9567, 0.4996, 0.6859], ["Mg", 0.2265, 0.1557, 0.8878], ["Mg", 0.2762, 0.6989, 0.6855], ["O", 0.5916, 0.7957, 0.7105], ["Ta", 0.8874, 0.397, 0.8759], ["O", 0.6005, 0.6395, 0.8653], ["O", 0.9735, 0.4747, 0.9615], ["O", 0.3819, 0.3713, 0.917], ["Mg", 0.639, 0.0005, 0.6325], ["O", 0.6444, 0.9693, 0.9096], ["O", 0.2733, 0.3786, 0.7246], ["Mg", 0.6733, 0.5159, 0.6335], ["O", 0.964, 0.7001, 0.9187], ["O", 0.156, 0.3348, 0.6726], ["Mg", 0.9584, 0.2773, 0.7827], ["O", 0.586, 0.6736, 0.9226], ["O", 0.0472, 0.406, 0.8603], ["O", 0.3466, 0.3376, 0.7738], ["Mg", 0.3088, 0.9859, 0.8304], ["Ta", 0.3905, 0.5516, 0.9303], ["Ta", 0.6751, 0.016, 0.9466], ["O", 0.7294, 0.2183, 0.8722], ["O", 0.1729, 0.8558, 0.9628], ["Ta", 0.678, 0.0531, 0.827], ["O", 0.8494, 0.5257, 0.8639], ["Ta", 0.4936, 0.6761, 0.6291], ["O", 0.9299, 0.3215, 0.6871], ["O", 0.1491, 0.1318, 0.6531], ["O", 0.3207, 0.1341, 0.6079], ["Ta", 0.0958, 0.2695, 0.8489], ["O", 0.6506, 0.9229, 0.8611], ["O", 0.5074, 0.0344, 0.6093], ["O", 0.1473, 0.8261, 0.6097], ["O", 0.5124, 0.5303, 0.6098], ["O", 0.846, 0.9783, 0.6642], ["O", 0.8351, 0.8044, 0.7527], ["O", 0.1857, 0.3214, 0.6127], ["O", 0.6477, 0.3286, 0.6121], ["Ta", 0.8448, 0.5363, 0.9387], ["O", 0.6758, 0.377, 0.9622], ["Ta", 0.8339, 0.0428, 0.8834], ["O", 0.1071, 0.3004, 0.9655], ["Mg", 0.6782, 0.5273, 0.8759], ["O", 0.8242, 0.1812, 0.9633], ["O", 0.7791, 0.1891, 0.8026], ["Ta", 0.6504, 0.7143, 0.7388], ["O", 0.2158, 0.0849, 0.8168], ["O", 0.2622, 0.6204, 0.766], ["O", 0.202, 0.0548, 0.76], ["O", 0.0092, 0.1214, 0.774], ["O", 0.9073, 0.4242, 0.9141], ["Mg", 0.3633, 0.5111, 0.7573], ["Ta", 0.2809, 0.3409, 0.6457], ["O", 0.8227, 0.4762, 0.6588], ["Ta", 0.1491, 0.9691, 0.6323], ["O", 0.3252, 0.0283, 0.6536], ["Mg", 0.995, 0.6492, 0.631], ["O", 0.3194, 0.8763, 0.7037], ["O", 0.5215, 0.0074, 0.9627], ["O", 0.3887, 0.1347, 0.7186], ["O", 0.5251, 0.0782, 0.838], ["O", 0.9815, 0.9647, 0.9628], ["O", 0.1034, 0.6349, 0.6643], ["O", 0.7899, 0.7472, 0.7025], ["O", 0.6819, 0.8751, 0.964], ["O", 0.3269, 0.067, 0.8683], ["Mg", 0.0273, 0.9968, 0.6843], ["O", 0.1486, 0.543, 0.7101], ["Ta", 0.6999, 0.809, 0.6777], ["Ta", 0.0513, 0.8766, 0.9401], ["O", 0.5409, 0.8257, 0.6581], ["O", 0.3537, 0.6348, 0.9604], ["O", 0.1758, 0.4452, 0.9206], ["O", 0.8062, 0.8738, 0.8942]]}, "definitions": "The barrier for holes is the channel's valence edge less the insulator's, and that for electrons is the insulator's conduction edge less the channel's. By our own rule, the glass's valence edge passes over one filled level for every 20 anions, which in oxides usually puts it 0.2 to 0.7 eV under the highest, and with nitrogen can put it further. Its conduction edge passes over up to as many empty levels that are spread over fewer than ten atoms.", "run_times": ["r²SCAN and HSE06 on the channel's crystal (4 atoms): 11 s on 16 vCPUs (Intel Xeon).", "melt, quench and vibrations of the glass with PET-MAD, 6 runs (107 atoms): 2,184 to 2,443 s each on 4 vCPUs (AMD EPYC).", "r²SCAN relaxation of the glass in the DFT code, 6 runs (107 atoms): 145 to 549 s each on 16 vCPUs (AMD EPYC, Intel Xeon).", "levels of the glass in the DFT code, once with HSE06 and twice with dielectric-dependent PBE0, 6 runs (107 atoms): 219 to 254 s each on 16 vCPUs (AMD EPYC).", "melt and quench of the insulator on the channel with PET-MAD, 10 runs (293 atoms): 754 to 2,366 s each on 16 vCPUs (AMD EPYC, Intel Xeon).", "r²SCAN relaxation of the stack in the DFT code, 10 runs (383 atoms): 491 to 1,265 s each on 16 vCPUs (AMD EPYC, Intel Xeon)."]}